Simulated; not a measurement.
{"formula": "Sr2BiF", "space_group": "Cmce", "property": "spin–orbit splittings at the band edges", "method": {"name": "r²SCAN with spin–orbit coupling", "program": "dft", "known_error": "In our tests on 11 semiconductors with no atom heavier than tellurium, r²SCAN's split-off energies were typically 5% under the measured ones (in Carrier and Wei, arXiv:cond-mat/0403409), while its gaps are usually too narrow, and its spin splittings have had only one test against measurement (Sakano et al., arXiv:1205.3005)."}, "notes": ["The bands, and so the gap, were made self-consistent with spin–orbit coupling, with no atom moved.", "The crystal has an inversion, which with time reversal keeps every level twofold, so no band's spins are split.", "Coordinates of k are in the reciprocal axes of the conventional cell.", "The remaining notes are on the crystal's structure and ground state.", "Without spin–orbit coupling, the gap in r²SCAN+rVV10 of a compound of Pb, Bi or Po can be far wider than the real one, as it is in PbTe and Bi₂Te₃.", "With spin–orbit coupling a gap in r²SCAN+rVV10 is usually too narrow, so it needn't be nearer the real one than the gap without."], "caution": "Some of these results are doubtful; see the notes after them.", "values": {"r²SCAN_gap_without_the_coupling_eV": 0.76, "r²SCAN_gap_with_the_coupling_eV": 0.55, "valence_top_at": "zone-boundary point k = (0, 1, 0)", "conduction_bottom_at": "Γ", "valence_spin_splitting_meV": 0, "valence_spin_splitting_coefficient_α_eV_Å": 0, "conduction_spin_splitting_meV": 0, "conduction_spin_splitting_coefficient_α_eV_Å": 0}, "structure": {"cell": {"a": 7.237, "b": 14.183, "c": 9.511}, "sites": [["Sr", "8e", 0.25, 0.148, 0.25], ["Sr", "8f", 0, 0.1166, 0.609], ["Bi", "8f", 0, 0.1651, 0.9413], ["F", "8f", 0, 0.0569, 0.3632]], "relaxed_in": "r²SCAN+rVV10", "starting_structure": "a calculated one from the Alexandria database"}, "ground_state": {"method": "r²SCAN+rVV10", "program": "dft", "energy_above_hull_meV_per_atom": 99, "magnetic_order": "none"}, "notes_on_the_results": {"notes": ["In so narrow a gap the coupling may have inverted the bands, which this calculation doesn't check.", "Without the coupling, neither edge is a threefold level that lies clear of the other bands, so no split-off energy is given."]}, "run_times": {"this_property": ["r²SCAN single point, 2 runs (16 atoms): 10 s (24 k-points) and 18 s (90 k-points) on 4 vCPUs (AMD EPYC).", "r²SCAN single point with band energies (16 atoms, 72 k-points, bands at 64 k-points): 16 s on 16 vCPUs (AMD EPYC).", "r²SCAN single point with band energies (16 atoms, 72 k-points, bands at 8 k-points): 20 s on 4 vCPUs (AMD EPYC).", "r²SCAN+SOC single point with band energies (16 atoms, 45 k-points, with a search for the band edges over many further k-points): 27 s on 16 vCPUs (AMD EPYC).", "Together these used 15 vCPU-minutes."]}}